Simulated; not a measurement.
{"formula": "Na2AgMgF6", "space_group": "P2_1/c", "property": "magnetic ground state among collinear orders", "method": {"name": "r²SCAN", "program": "dft", "known_error": "On insulators without a U in our tests, it told rightly whether a magnet has a net moment or is an antiferromagnet in 124 of 135, missed measured ordered moments by 0.4 μB on average, and gave an order to 9 of 22 that really have none. Its competing phases and elements may have used any of our builds. Put on one zero, their energies agreed within 0.13 meV per atom in nine of ten, but about one magnetic run in fifty ended in another state."}, "notes": ["The moments are spins alone, and a site's is that within a sphere whose radius is about 0.4 of its atom's shortest bond.", "A label such as F1 counts that element's sites, in the structure's order."], "caution": "Some of these results are doubtful; see the notes after them.", "structure": {"cell": {"a": 5.32, "b": 5.599, "c": 9.914, "beta": 122.31}, "sites": [["Na", "4e", 0.2239, 0.0607, 0.7441], ["Ag", "2a", 0, 0, 0], ["Mg", "2d", 0.5, 0, 0.5], ["F", "4e", 0.1409, 0.1935, 0.4406], ["F", "4e", 0.2304, 0.7102, 0.4191], ["F", "4e", 0.4128, 0.0645, 0.2861]], "relaxed_in": "r²SCAN", "starting_structure": "a calculated one from the Alexandria database"}, "values": {"magnetic_order": "antiferromagnetic", "kind_of_order_is_decided_in_this_method": true, "net_moment_μB_per_formula_unit": 0.0, "site_moments_μB": {"Ag": [0.59, -0.59], "F1": [0.1, -0.1], "F2": [0.09, -0.09]}, "list_of_orders": [{"order": "the ground state's order (spins opposed in none of the Ag–Ag pairs at 5.32 Å, all at 5.60 Å and half at 5.70 Å)", "energy_meV_per_magnetic_atom": -1.0}, {"order": "spins opposed in all of the Ag–Ag pairs at 5.32 Å, all at 5.60 Å and half at 5.70 Å", "energy_meV_per_magnetic_atom": -0.9}, {"order": "parallel spins", "energy_meV_per_magnetic_atom": 0}, {"order": "spins opposed in none of the Ag–Ag pairs at 5.32 Å, none at 5.60 Å and half at 5.70 Å", "energy_meV_per_magnetic_atom": 0.1}]}, "ground_state": {"method": "r²SCAN", "program": "dft", "energy_above_hull_meV_per_atom": 30}, "notes_on_the_results": {"notes": ["By their coarse meshes of k-points, the list's energies can be several meV off.", "Spins are parallel out to 5.32 Å, and opposed in all of the Ag–Ag pairs at 5.60 Å and in half at 5.70 Å. The spins form (010) layers 2.8 Å apart, two up and two down.", "This is the lowest state found from nine collinear starts. The list's distances and energies, per Ag, are from rougher runs with fewer k-points, on the structure relaxed from parallel spins. With the full k-points, and relaxed only where that promised a gain, this state lies 1.0 meV per Ag below parallel spins. Relaxing this order promised next to no gain, so its structure is the one to which the parallel start relaxed. The list leaves out further states, from +0.1 up.", "Without a U, the gap in r²SCAN of a compound with moments on an open d shell can be several times too narrow."]}}